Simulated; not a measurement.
{"formula": "Th2Tl", "space_group": "I4/mcm", "property": "relaxed structure and formation energy", "method": {"name": "r²SCAN", "program": "our DFT code", "known_error": "On alloys and other crystals with few anions or none in our tests, it missed measured formation enthalpies by 0.05 eV per atom and volumes by 1.5% on average. Its competing phases and elements may have used one too. Put on one zero, their energies agreed within 0.13 meV per atom in nine of ten, but about one magnetic run in fifty ended in another state."}, "notes": ["A learned potential took the relaxation's first steps, and DFT finished it. No distortion of lower symmetry was looked for, except any that an order of spins or orbitals brings, so the crystal may be unstable against one.", "The values with spin–orbit coupling rest on a further run, with no atom moved. All the others leave it out. In our tests on ThN and ThTe, the coupling raised the formation energy by 0.01 eV per atom in our DFT code, but by 0.06 and 0.03 in VASP.", "The hull is built from a list of measured and predicted phases of these elements, in the same method. Most of those were relaxed by a learned potential and then loosely by DFT, which in a few left the potential's cell as it was.", "In our tests the cohesive energies of Th to Cm missed by up to 1 eV per atom.", "Without spin–orbit coupling, which lowers free atoms of Tl, Pb, Bi and Po, the cohesive energy is too high.", "The states at the Fermi level are averaged over about 0.1 eV.", "The formation energy is relative to fcc Th and hcp Tl.", "Thorium has no stable isotope, so this crystal is radioactive."], "structure": {"cell": {"a": 7.789, "c": 6.18}, "sites": [["Th", "8h", 0.1516, 0.6516, 0], ["Tl", "4a", 0, 0, 0.25]], "relaxed_in": "r²SCAN", "before_relaxation": {"source": "a calculated one from the Materials Project", "space_group": "I4/mcm", "cell": {"a": 7.805, "c": 6.171}, "sites": [["Th", "8h", 0.1519, 0.6519, 0], ["Tl", "4a", 0, 0, 0.25]]}}, "values": {"formation_energy_eV_per_atom": -0.168, "energy_above_hull_meV_per_atom": 3, "cohesive_energy_eV_per_atom": 4.82, "band_gap_eV": 0.0, "states_at_fermi_level_per_eV_per_atom": 0.84, "unenhanced_sommerfeld_coefficient_mJ_per_K2_per_mol_of_atoms": 1.97, "density_g_per_cm3": 11.84, "volume_Å3_per_atom": 31.24, "magnetic_order": "none", "formation_energy_with_spin_orbit_eV_per_atom": -0.222, "band_gap_with_spin_orbit_eV": 0.0, "states_at_fermi_level_with_spin_orbit_per_eV_per_atom": 0.8, "dimensions_of_bonding": 3, "is_polar": false, "nearest_neighbours_Å": {"Tl–Tl": 3.09, "Th–Tl": 3.34}, "neighbours": {"Th": "4 Tl at 3.34 Å and 7 Th (1 at 3.34, 2 at 3.77 and 4 at 3.89 Å)", "Tl": "2 Tl at 3.09 Å and 8 Th at 3.34 Å"}, "lowest_mixture_of_other_formulas": [{"formula": "ThTl", "space_group": "Pbcm", "share_of_atoms": 0.667, "formation_energy_eV_per_atom": -0.256, "structure_is_from": "the Materials Project"}, {"formula": "Th", "share_of_atoms": 0.333}], "energy_above_that_mixture_meV_per_atom": 3}, "notes_on_the_results": {"notes": ["Learned potentials relaxed some other structures of this formula and put them higher, and DFT didn't calculate them. The nearest is in space group I4/mmm, and is estimated to lie about 95 meV per atom higher.", "The relaxed crystal is itself among the listed phases, one from the Materials Project, and the Materials Project or the COD lists a sample in its space group.", "No lower state came from starting with parallel or opposed spins."]}, "run_times": {"relaxation_and_ground_state": ["Our DFT code, r²SCAN single point, 11 runs: from 6 s (6 atoms, 192 k-points, light settings) to 34 s (12 atoms, 96 k-points, spin-polarised, light settings) on 4 vCPUs (AMD EPYC), summing to 3.0 min.", "Our DFT code, r²SCAN relaxation (6 atoms, 256 k-points, 5 steps): 17 s on 4 vCPUs (AMD EPYC).", "Our DFT code, r²SCAN single point with band energies (6 atoms, 256 k-points, bands at 146 k-points): 21 s on 4 vCPUs (AMD EPYC).", "Our DFT code, r²SCAN single point with density of states (6 atoms, 5×5×5 k-mesh, 10×10×10 k-mesh for the density of states): 17 s on 4 vCPUs (AMD EPYC).", "Our DFT code, r²SCAN+SOC single point with density of states (6 atoms, 5×5×5 k-mesh, 10×10×10 k-mesh for the density of states): 22 s on 16 vCPUs (AMD EPYC).", "Together these used 21 vCPU-minutes."]}}